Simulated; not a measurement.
{"formula": "Al8SbAs7", "space_group": "F-43m", "property": "a dopant's or impurity's charge states, levels and formation energy", "of": {"defect": "Ca on Al's site", "site": ["Al", "16e", 0.6246, 0.6246, 0.6246]}, "series": ["Guests on Al's site in Al8SbAs7 (F-43m)", "Ca on Al's site in different crystals"], "results": {"r²SCAN": {"method": {"name": "r²SCAN supercell at one k-point, searched from several starting structures in PBEsol, corrected for its size, and set against HSE06's band edges, with the energies of the states that are stable or nearly so from a larger supercell of 128 atoms at four k-points", "program": "VASP 6.6.1 for the supercells and the alignment of the band edges, and our DFT code for the host's permittivities, gap in HSE06 and competing phases, with our own scripts for the search, the relaxations and the size correction", "known_error": "As it's run here, 23 levels of single acceptors were 0.20 eV from measured ones on average, or 48% of their mean depth, and mostly too deep. It gave no value for 1 more, which may be the harder ones. The tests of the method as it's run here weren't blind: the calculation, and our rules for which values count, were refined after results on those cases had been seen, though nothing was fitted to them. With earlier builds and no larger supercell, a blind test missed our pass mark on 15 acceptors, whose depths were 0.20 eV from measured ones on average (75% of the mean depth), and mostly too large. Formation energies were checked only for 8 interstitial 3d metals in Si, and were 0.43 eV (16%) from measured ones on average, and mostly too low.", "formation_energies": "They are VASP's, all lowered by 0.01 eV, which is our DFT code's difference from it on single points at a charge of −1, each with its own elements. That is because VASP's PAW files here are lighter."}, "values": {"host_band_gap_in_HSE06_eV": 1.65, "stable_charges": [0, -1], "transition_levels": [{"charges": "0/-1", "rests_on": "a hydrogen-like model with r²SCAN's band mass", "above_valence_band_eV": 0.08, "below_conduction_band_eV": 1.57, "kind": "shallow acceptor"}], "formation_energy_with_fermi_level_at_valence_band_top_eV": {"0": 2.58, "-1": 2.66}, "formation_energy_with_fermi_level_in_mid_gap_eV": 1.83, "growth_for_these_energies": {"favours_the_defect": "most", "chemical_potentials_from_elements_at_0_K_eV": {"Ca": -2.23, "Al": -0.54}, "in_equilibrium_with": ["the phases into which the crystal would decompose, in its place", "elemental Sb", "solid AlSb from the Materials Project", "solid Ca₅Al₂Sb₆ from the Materials Project"]}}, "bader_charges": {"method": "Bader's partition of r²SCAN's density in our DFT code, on VASP's structures and spins, in units of e. They are usually much smaller than formal charges.", "by_the_cell's_charge": {"−1": {"guest": 1.42, "atom_that_it_replaces": 2.09, "nearest_neighbours": [{"element": "As", "count": 4, "mean_charge": -2.1, "in_the_perfect_crystal": -2.09}]}}}, "second_code": {"method": "Our DFT code repeated the stable states in r²SCAN as single points on VASP's structures and spins, with its own PAW files and its own energies of the elements. It then searched each for a lower electronic state, with the spin free and the atoms held. The structures, the band edges, any change in a larger supercell and any hydrogen-like estimate are taken from the first calculation, so those aren't checked.", "formation_energy_from_the_elements_in_mid_gap": {"VASP_eV": 0.16, "dft_eV": 0.15, "difference_as_percent": -5.8}, "search_by_charge": {"−1": "It found no state more than 0.05 eV lower."}}}, "HSE06": {"method": {"name": "HSE06 supercell at one k-point, with the atoms relaxed from where r²SCAN left them after a search in PBEsol, and corrected for its size, with r²SCAN's changes of energy in a larger supercell of 128 atoms at four k-points", "program": "Our DFT code, after the semilocal runs in VASP 6.6.1, with our own scripts for the search, the relaxations and the size correction", "known_error": "As it's run here, 22 levels of single acceptors were 0.12 eV from measured ones on average, or 29% of their mean depth. It gave no value for 2 more, which may be the harder ones. The tests of the method as it's run here weren't blind: the calculation, and our rules for which values count, were refined after results on those cases had been seen, though nothing was fitted to them."}, "values": {"host_band_gap_eV": 1.66, "stable_charges": [0, -1], "transition_levels": [{"charges": "0/-1", "above_valence_band_eV": 0.11, "below_conduction_band_eV": 1.55, "doubt": "Its hole may be widely spread, which in so small a cell makes it too deep"}]}}, "DD-RSH-CAM": {"method": {"name": "DD-RSH-CAM supercell at one k-point, with the atoms relaxed from where r²SCAN left them after a search in PBEsol, and corrected for its size, with r²SCAN's changes of energy in a larger supercell of 128 atoms at four k-points", "program": "Our DFT code, after the semilocal runs in VASP 6.6.1, with our own scripts for the search, the relaxations and the size correction", "known_error": "As it's run here, 20 levels of single acceptors were 0.53 eV from measured ones on average, or 122% of their mean depth, and mostly too deep. We count that as a miss. It gave no value for 4 more, which may be the harder ones. The tests of the method as it's run here weren't blind: the calculation, and our rules for which values count, were refined after results on those cases had been seen, though nothing was fitted to them."}, "values": {"host_band_gap_eV": 1.78, "stable_charges": [0, -1], "transition_levels": [{"charges": "0/-1", "above_valence_band_eV": 0.21, "below_conduction_band_eV": 1.57, "doubt": "Its hole may be widely spread, which in so small a cell makes it too deep"}]}}}, "agreement": "The functionals r²SCAN, HSE06 and DD-RSH-CAM agree that this defect can turn negative (an acceptor level), and that it is stable at a charge of 0 and −1. A level counts here however deep it is, and needn't dope the crystal. The one level that can be compared is (0/−1): r²SCAN, HSE06 and DD-RSH-CAM put it 5%, 7% and 12% of the way up their gaps, and differ by 7% of the gap. In r²SCAN it is taken as shallow, with a hydrogen-like model's depth. These results aren't independent: the hybrids start from r²SCAN's structures and spins, or from each other's, and try no other charge, and r²SCAN takes HSE06's band edges.", "formation_energy_from_the_elements_in_mid_gap": {"about": "The guest comes from its element at 0 K, and any atom that it replaces returns to its own, so no compound limits their chemical potentials. The Fermi level is in the middle of HSE06's gap, and each method has its own lowest charge there. The elements have r²SCAN's structures and magnetic orders in each method, but for weak moments and moves worth under 0.05 eV, and any change that r²SCAN found in a larger supercell is added in each. Unless it's noted otherwise, the r²SCAN and rev-vdW-DF2 values are VASP's, shifted by our DFT code's difference from it on single points in r²SCAN. The HSE06 value comes from the same code and supercells as its levels, with no dispersion forces. The rev-vdW-DF2 value comes from single points in VASP on r²SCAN's structures and spins, at each charge within 0.5 eV of the lowest in r²SCAN. HSE06's and rev-vdW-DF2's formation energies haven't been checked against measurements.", "r²SCAN": {"program": "VASP, shifted towards our DFT code", "charge": -1, "energy_eV": 0.15}, "HSE06": {"program": "our DFT code", "charge": -1, "energy_eV": 0.31, "by_charge_with_fermi_level_at_valence_band_top_eV": {"0": 1.02, "−1": 1.14}}, "rev-vdW-DF2": {"program": "VASP, shifted towards our DFT code", "charge": -1, "energy_eV": 0.35}, "agreement": {"on_the_sign": "they agree", "spread_eV": 0.2, "spread_as_percent_of_the_mean_size": 74}}, "explaining_quantities": {"about": "These are for the first supercell, and the charges that came out stable, except those whose energy is only an estimate. Each functional relaxes from the last one's structure, and stops once it's predicted to gain under 8 meV more (16 in r²SCAN, after its first step), so distances may be a few hundredths of an Å off its own minimum, or still the last one's. One k-point can split bonds that should be equal, by as much as 6% for a soft centre in a narrow gap, and so a splitting of that size doesn't show a real distortion. A guest's move off its site may be false too. Orbitals are Kohn–Sham ones at the supercell's one k-point, which misses the band edges, and count from that functional's own valence-band top with no correction for the cell's charge, so they aren't transition levels. The nearest atoms needn't all be bonded.", "host_band_edges_on_r²SCAN's_structure_with_the_mean_potentials_aligned": {"r²SCAN": {"valence_band_top_eV": 0.0, "conduction_band_bottom_eV": 1.37}, "HSE06": {"valence_band_top_eV": -0.25, "conduction_band_bottom_eV": 1.4}}, "host_static_permittivity_in_r²SCAN_principal_values": [10.5, 10.5, 10.5], "r²SCAN": {"moments_and_shares": "within VASP's atomic spheres", "nearest_atoms_of_the_replaced_atom_Å": {"As": [2.48, 2.48, 2.48, 2.49]}, "by_charge": {"-1": {"nearest_atoms_Å": {"As": [2.76, 2.77, 2.77, 2.79]}, "guest_off_its_site_Å": 0.04, "largest_move_of_a_host_atom_Å": 0.3, "the_cell's_moment_μB": 0, "highest_filled_orbital": {"eV": -0.1, "percent_on_the_guest": 4}, "lowest_empty_orbital": {"eV": 1.83, "percent_on_the_guest": 2}}}}, "HSE06": {"moments_and_shares": "Hirshfeld's and Voronoi's, in our DFT code", "nearest_atoms_of_the_replaced_atom_Å": {"As": [2.48, 2.49, 2.49, 2.49]}, "by_charge": {"0": {"nearest_atoms_Å": {"As": [2.78, 2.8, 2.8, 2.81]}, "guest_off_its_site_Å": 0.2, "largest_move_of_a_host_atom_Å": 0.43, "the_cell's_moment_μB": 1, "moment_on_the_guest_μB": 0.05, "highest_filled_orbital": {"eV": -0.12, "percent_on_the_guest": 3}, "lowest_empty_orbital": {"eV": 0.19, "percent_on_the_guest": 5}}, "-1": {"nearest_atoms_Å": {"As": [2.75, 2.76, 2.76, 2.78]}, "guest_off_its_site_Å": 0.03, "largest_move_of_a_host_atom_Å": 0.29, "the_cell's_moment_μB": 0, "highest_filled_orbital": {"eV": -0.14, "percent_on_the_guest": 3}, "lowest_empty_orbital": {"eV": 2.14, "percent_on_the_guest": 2}}}}, "DD-RSH-CAM": {"moments_and_shares": "Hirshfeld's and Voronoi's, in our DFT code", "nearest_atoms_of_the_replaced_atom_Å": {"As": [2.48, 2.49, 2.49, 2.49]}, "by_charge": {"0": {"nearest_atoms_Å": {"As": [2.79, 2.8, 2.81, 2.81]}, "guest_off_its_site_Å": 0.21, "largest_move_of_a_host_atom_Å": 0.44, "the_cell's_moment_μB": 1, "moment_on_the_guest_μB": 0.05, "highest_filled_orbital": {"eV": -0.13, "percent_on_the_guest": 3}, "lowest_empty_orbital": {"eV": 0.39, "percent_on_the_guest": 5}}, "-1": {"nearest_atoms_Å": {"As": [2.76, 2.76, 2.76, 2.78]}, "guest_off_its_site_Å": 0.03, "largest_move_of_a_host_atom_Å": 0.29, "the_cell's_moment_μB": 0, "highest_filled_orbital": {"eV": -0.14, "percent_on_the_guest": 3}, "lowest_empty_orbital": {"eV": 2.25, "percent_on_the_guest": 2}}}}}, "structure": {"host": {"relaxed_in": "r²SCAN", "relaxed_by": "our DFT code", "cell": {"a": 11.485}, "sites": [["Al", "16e", 0.13, 0.13, 0.13], ["Al", "16e", 0.6246, 0.6246, 0.6246], ["Sb", "4a", 0, 0, 0], ["As", "4b", 0.5, 0.5, 0.5], ["As", "24g", 0.5005, 0.25, 0.25]], "starting_structure": "an ordered model of a disordered alloy, made by putting other elements into a structure from the Materials Project or the Crystallography Open Database and relaxing it with the learned potential PET-OMat"}, "defect_in_r²SCAN": {"supercell_vectors_Å": [[0.0, 11.485, 0.0], [-11.485, 0.0, 0.0], [0.0, 0.0, 11.485]], "the_16_nearest_atoms_from_the_guest_by_charge_Å": {"-1": [["As", -1.57, -1.58, -1.64], ["As", -1.58, 1.64, 1.58], ["As", 1.64, -1.58, 1.58], ["As", 1.61, 1.61, -1.61], ["Al", -2.87, -2.88, -0.06], ["Al", -2.94, 0.11, 2.83], ["Al", 0.12, -2.95, 2.83], ["Al", -2.87, -0.01, -2.93], ["Al", 0.0, -2.88, -2.93], ["Al", -0.01, 2.94, 2.88], ["Al", -2.95, 2.88, 0.06], ["Al", 2.94, -0.01, 2.89], ["Al", 2.88, -2.95, 0.06], ["Al", 2.93, 2.93, -0.07], ["Al", 0.11, 2.87, -2.99], ["Al", 2.87, 0.11, -2.99]]}}}, "notes": {"on all the methods": ["Charges from +1 to −1 were calculated, in a supercell of 64 atoms whose images lie 11.5 Å apart. There, at one mean-value k-point, away from Γ, VASP relaxed 25 defect structures with PBEsol, and then, with r²SCAN, the best at each charge that the defect held. A relaxation stops, often at its first step in the second functional, once it is predicted to gain under 4 meV more in the first or 8 meV in the second (16 after its first step), and that gain is counted. One that runs out of steps may have up to 50 meV left. The size correction (after Kumagai and Oba) uses a static permittivity of 10.5. Of the structures in PBEsol, 4 began from random distortions on the reported site, at a charge of −1. Where PBEsol left other forms near the best there, the lowest few were relaxed in r²SCAN too. That stage found no clearly lower state that is counted. Each of two sites of Al had its own search through the charges. The numbers here are for the site Al2, on which the defect costs least in r²SCAN, to within 0.05 eV, at a charge of −1.", "The levels on the other site are only for information, and are from r²SCAN's energies in the first supercell, counted from HSE06's valence-band top. On Al1 it costs 0.64 eV more in mid-gap, and has (0/−1) at 0.49 eV.", "Only the nearest neighbours are listed, so longer bonds may be left out.", "An element's sites are numbered in the order in which the structure lists them.", "Every value leaves out spin–orbit coupling, which in r²SCAN narrows the host's gap by 0.13 eV (9%).", "The host was relaxed with its symmetry kept. On a coarser k-mesh that both codes took, VASP's gap with the supercell's PAW files differs from our DFT code's in HSE06 by +0.020 eV (+1.2%), and in DD-RSH-CAM by +0.085 eV (+4.8%). The conduction-band bottom is set by our DFT code's gap, so depths below it from VASP's cells would change by as much against VASP's own.", "DD-RSH-CAM's share of exact exchange comes from the electronic permittivity in r²SCAN, and wasn't made self-consistent. Fitted to the screening in the random-phase approximation on r²SCAN's bands, its inverse range is 1.18 Å⁻¹.", "The search can still miss a lower structure. In 91 settled defects of a random sample, twelve further random starting structures at each charge that they held lowered the least energy at some Fermi level by over 0.1 eV in 11, in r²SCAN's first supercell. The median of those falls was 0.4 eV (17% of the gap), and the largest 1.9 eV. Counting unstable charges too, 27 of 424 states fell by over 0.1 eV. This record's values include no such further random structures.", "To scale any error here, 0.1 eV is 6% of this crystal's gap in HSE06. The tests and other runs of ours that the methods' notes cite mostly used earlier builds of the programs."], "on r²SCAN": ["Aligned by the mean electrostatic potential, HSE06's valence-band top lies 0.25 eV below r²SCAN's, and its conduction-band bottom 0.03 eV above r²SCAN's, whose gap is 1.37 eV with the supercell's settings. Unless it is said below, a deep level stays put while those edges move, so its depth changes by that edge's shift.", "With r²SCAN, VASP also relaxed the states that are stable or nearly so in a larger supercell, of 128 atoms whose images lie 16.2 Å apart, and corrected them likewise. That changed their energies by +0.06 eV at −1. In that cell they and the perfect crystal were last relaxed with four k-points in place of one, which by itself changed their energies by up to 0.01 eV. The results include those changes, while the structures are the first cell's. Any other charge takes the change of the nearest one that was repeated. Counting from the valence-band top, the first cell alone gave (0/−1) shallow, about 0.078 eV from the valence-band top by a hydrogen-like model.", "The level (0/−1) is shallow: no deeper state of its hole was found by a search that began in PBEsol, and a hydrogen-like model with a calculated band mass of 0.63 free-electron masses binds it by roughly 0.078 eV.", "At a charge of −1, it has 4 As at 2.76 to 2.79 Å, where Al had 4 As at 2.48 Å.", "These energies put the crystal 20 meV per atom above its competing phases of other formulas, which is within the functional's error, so it is taken as level with them, which narrows the chemical potentials' range or fixes them.", "The chemical potentials rest on energies at 0 K in r²SCAN, by our DFT code, of the elements, the host and any competing phases, each relaxed within its symmetry and searched for lower magnetic states in small cells. Those phases were picked from lists of known and predicted crystals by earlier calculations and learned potentials' estimates, so one may have been missed. Unmeasured cells that seem to be only the host with a little of the guest weren't counted."], "on HSE06": ["Our DFT code then relaxed the perfect cell and two of the defect's structures in HSE06, on the same lattice. The perfect cell's atoms moved by up to 0.01 Å, which gained 0.00 eV, and the defect's structures were given the same moves beforehand. The valence-band top and the gap of 1.66 eV are HSE06's by our DFT code for the crystal's own cell, whose atoms were relaxed likewise, but on a k-mesh and with its symmetry kept. That widened the gap by 0.01 eV.", "A carrier is widely spread in the hybrid. In so small a cell such a hole's exchange with itself and the size correction tend to make its level too deep, and it may really be shallow.", "At each structure's end our DFT code searched for a lower electronic state, with the net spin free. The atoms were held in that search, so it can miss a state that is lower only once they have moved. For the states that count it found none more than 0.03 eV lower.", "With r²SCAN, VASP also relaxed the states that are stable or nearly so in a larger supercell, of 128 atoms whose images lie 16.2 Å apart, and corrected them likewise. That changed their energies by +0.06 eV at −1. In that cell they and the perfect crystal were last relaxed with four k-points in place of one, which by itself changed their energies by up to 0.01 eV. HSE06 wasn't run in that cell, and its energies at those charges are given the same changes. Any other charge takes the change of the nearest one that was repeated.", "As the Fermi level rises through the gap, the defect's charge goes from 0 to −1. (0/−1) lies 0.11 eV above the valence-band top and 1.55 eV below the conduction-band bottom. No positive state was found to be stable in the gap.", "Counting from the valence-band top, the study from r²SCAN's energies, in HSE06's gap of 1.65 eV on r²SCAN's structure, has (0/−1) shallow, about 0.078 eV from the valence-band top by a hydrogen-like model.", "At a charge of −1, it has 4 As at 2.75 to 2.78 Å, where Al had 4 As at 2.49 Å. At a charge of 0, with one unpaired electron and 46% of the atoms' spin on four As and one Sb, it has 4 As at 2.80 Å, where Al had 4 As at 2.49 Å.", "The defect's own relaxation in HSE06 gained 0.02 eV at 0 and 0.02 eV at −1. At a charge of 0 a carrier has a wide orbital, which in so small a cell gains up to 0.09 eV too much by exchange with itself, so it may be bound that much less."], "on DD-RSH-CAM": ["Our DFT code then relaxed the perfect cell and two of the defect's structures in DD-RSH-CAM, on the same lattice. The perfect cell's atoms moved by up to 0.01 Å, which gained 0.00 eV, and the defect's structures were given the same moves beforehand. The valence-band top and the gap of 1.78 eV are DD-RSH-CAM's by our DFT code for the crystal's own cell, whose atoms were relaxed likewise, but on a k-mesh and with its symmetry kept. That hardly changed the gap. DD-RSH-CAM's share of exact exchange falls from 100% at short range to 12% at long range, which is the inverse of the crystal's electronic permittivity, and is half way between at 0.4 Å.", "A carrier is widely spread in the hybrid. In so small a cell such a hole's exchange with itself and the size correction tend to make its level too deep, and it may really be shallow.", "At each structure's end our DFT code searched for a lower electronic state, with the net spin free. The atoms were held in that search, so it can miss a state that is lower only once they have moved. For the states that count it found none more than 0.03 eV lower.", "With r²SCAN, VASP also relaxed the states that are stable or nearly so in a larger supercell, of 128 atoms whose images lie 16.2 Å apart, and corrected them likewise. That changed their energies by +0.06 eV at −1. In that cell they and the perfect crystal were last relaxed with four k-points in place of one, which by itself changed their energies by up to 0.01 eV. DD-RSH-CAM wasn't run in that cell, and its energies at those charges are given the same changes. Any other charge takes the change of the nearest one that was repeated.", "As the Fermi level rises through the gap, the defect's charge goes from 0 to −1. (0/−1) lies 0.21 eV above the valence-band top and 1.57 eV below the conduction-band bottom. No positive state was found to be stable in the gap.", "Counting from the valence-band top, the study from r²SCAN's energies, in HSE06's gap of 1.7 eV, has (0/−1) shallow, about 0.078 eV from the valence-band top by a hydrogen-like model.", "At a charge of −1, it has 4 As at 2.76 to 2.78 Å, where Al had 4 As at 2.48 Å. At a charge of 0, with one unpaired electron and 41% of the atoms' spin on three As and one Sb, it has 4 As at 2.80 Å, where Al had 4 As at 2.48 Å.", "The defect's own relaxation in DD-RSH-CAM gained 0.02 eV at 0 and 0.02 eV at −1. At a charge of 0 a carrier has a wide orbital, which in so small a cell gains up to 0.19 eV too much by exchange with itself, so it may be bound that much less.", "The following capture's numbers are only for information, and aren't settled, since a carrier has a wide orbital, which so small a cell confines. At a charge of 0 the defect can capture an electron from the conduction-band bottom, which frees 1.57 eV. The atoms then move, by 2.5 amu^½ Å in mass-weighted distance, and give 0.12 eV to phonons, so the emission peaks at 1.45 eV. By the forces that set off that motion, the phonons' mean energy is 30 meV, and so the Huang–Rhys factor is 4.0. That makes the band 0.14 eV wide at half its height in the cold, and 0.20 eV at 300 K. The two states' parabolas cross 4.3 eV up, which is the classical barrier to capture without light. Any error in DD-RSH-CAM's gap passes into these energies."]}, "run_times": ["HSE06 single point, with a search for lower states, in our DFT code (64 atoms): 121 s on 8 vCPUs (AMD EPYC).", "HSE06 relaxation, with a search for lower states, in our DFT code, 3 runs (64 atoms): 130 to 457 s each on 8 vCPUs (AMD EPYC, Intel Xeon).", "HSE06 band edges of the host in our DFT code (16 atoms): 17 s on 16 vCPUs (AMD EPYC).", "HSE06 relaxation of the host's own cell in our DFT code (16 atoms): 30 s on 8 vCPUs (AMD EPYC).", "HSE06 band edges of the host in our DFT code (16 atoms): 30 s on 8 vCPUs (AMD EPYC).", "DD-RSH-CAM single point, with a search for lower states, in our DFT code, 2 runs (64 atoms): 166 to 271 s each on 8 vCPUs (AMD EPYC, Intel Xeon).", "DD-RSH-CAM relaxation, with a search for lower states, in our DFT code, 3 runs (64 atoms): 114 to 568 s each on 8 vCPUs (AMD EPYC).", "DD-RSH-CAM band edges of the host in our DFT code (16 atoms): 21 s on 16 vCPUs (AMD EPYC).", "DD-RSH-CAM relaxation of the host's own cell in our DFT code (16 atoms): 45 s on 8 vCPUs (AMD EPYC).", "HSE06 single point of a reference in our DFT code, 2 runs (1 atoms): 11 to 12 s each on 8 vCPUs (AMD EPYC).", "r²SCAN single point, with a search for lower states, in our DFT code, 2 runs (64 atoms): 60 to 87 s each on 8 vCPUs (Intel Xeon).", "r²SCAN single point of a reference in our DFT code, 2 runs (1 atoms): 2 to 5 s each on 8 vCPUs (AMD EPYC, Intel Xeon)."]}